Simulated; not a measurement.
{"material": "amorphous SiO₂/largely crystalline HfO₂ with an oxide layer of 75% La and 25% Zr", "family": "dipole layers between amorphous silica and largely crystalline hafnia", "design": {"dopant": "La", "codopant": "Zr", "share": 25}, "added_cations_1e14_per_cm2": {"La": 5.44, "Zr": 1.81}, "method": "Learned potentials made this structure. NEP89 quenched the two films, and PET-MAD relaxed them, and then, with every mass set to 25 u, melted the middle of the stack at 5000 K, held it at 3200 K for 4.5 ps, cooled it to 1400 K in 9 ps and then to 100 K, and relaxed it. r²SCAN at 500 eV (PAW, Γ point, dipole correction) then relaxed it for up to 12 steps, towards 0.12 eV/Å. Atoms tagged 0 stayed where the potentials put them, and those tagged 2 moved as one body. The undoped stacks' and crystalline oxides' values were calculated beforehand in the DFT code, with the same PAW files. A threshold shift is the vacuum step of a blank, which is the same stack with a layer of HfO₂, less this stack's.", "check_against_measurements": "This method missed its check: for six elements, differences between mean shifts were 0.32 V off, where 0.25 was allowed and predicting no change gives 0.44. That supports a large change's direction, and not its size. The other quantities are unchecked. No measured shift was compared for Zr.", "limits": "There is no silicon channel, gate metal or fixed charge, and the layer was put at the interface by hand. The potentials have no explicit long-range electrostatics. PET-MAD's energies favour large dipoles more than r²SCAN's do, so it probably exaggerates differences between layers. The slab's free faces can set its gap. The melt's height is fixed by an assumed volume for each oxide, which the added thickness mostly repeats.", "note": "This is one small glass. Its step scatters from glass to glass by 0.6 to 1.2 V, depending on the layer, so only the mean of many is a prediction. A state's shares are as the DFT code divides it among the atoms, and another division would give other shares.", "zero_of_the_shifts": "The blank only adds HfO₂ to HfO₂, which should shift nothing, yet its vacuum step lies 0.26 ± 0.05 V from that of the stack with no layer, for an unknown cause. So the zero of these shifts is unsure by about that much, and those from the blank were mostly more negative than the measured ones.", "threshold_shift_of_all_cells_V": {"mean": -0.582, "standard_error": 0.071, "cells": 128, "mean_from_the_stack_with_no_layer": -0.317}, "r2SCAN": {"vacuum_step_hafnia_less_silica_eV": 0.1, "slab_gap_eV": 3.764, "highest_filled_state_shares": {"O": 0.95, "Si": 0.0, "Hf": 0.05, "Zr": 0.01, "La": 0.0}, "lowest_empty_state_shares": {"O": 0.56, "Si": 0.22, "Hf": 0.0, "Zr": 0.0, "La": 0.22}, "threshold_shift_V": -1.649, "largest_force_left_eV_per_angstrom": 0.127, "dopants": {"La": {"effective_coordination_number": 4.75, "oxygen_bond_angstrom": 2.395, "share_of_its_oxygens_on_Si": 0.58, "share_of_its_oxygens_on_Hf": 0.54}, "Zr": {"effective_coordination_number": 4.99, "oxygen_bond_angstrom": 2.071, "share_of_its_oxygens_on_Si": 0.18, "share_of_its_oxygens_on_Hf": 0.82}}, "Si_O_Si_bridges": 42, "oxygens_on_one_Si": 13, "O_O_bonds": 0}, "structure_from_the_learned_potentials": {"cell_angstrom": [10.5, 10.5, 29.0], "elements": "O O Si O O O O O O O Si O O O Si Si O O Si Si O O Si Si O O Si O Si Si O Si Si Si Si Si O Si Si O Si O Si O O O O O Si O O O O O O Si O O O O O O O Si O O Si O O O O O Hf O O Hf O O O O O Hf Hf Hf O Hf O O O O Hf O O O Hf O O Hf Hf O O O O O O O Hf O O O Hf Hf Hf O O O O O O O O Hf O O O Hf Hf Hf O Hf O Hf O O Hf O O O O Hf Hf Hf O O O O Zr O La La La O O O O La O O La O O Zr O La O", "tags": "010111010010110100001001011111000111000000000101000011110111110111111000211212212211112222212211112211211212211121122121221121121222211211221221111111111111111111111", "positions_angstrom": [[8.918, 8.432, 8.266], [3.841, 1.251, 11.41], [9.775, 1.052, 7.033], [5.49, 9.952, 10.646], [9.399, 4.55, 13.854], [6.681, 1.635, 11.195], [4.837, 8.443, 7.864], [5.082, 4.837, 11.97], [6.283, 1.078, 8.48], [0.777, 1.049, 6.445], [3.074, 7.913, 12.667], [5.702, 6.305, 5.436], [4.628, 7.546, 12.269], [5.037, 6.59, 9.89], [7.134, 6.383, 6.308], [3.987, 6.415, 15.087], [3.78, 4.45, 5.181], [2.109, 9.531, 5.32], [1.842, 8.138, 6.162], [5.511, 2.351, 7.835], [7.354, 2.867, 13.633], [2.535, 3.349, 7.135], [4.111, 5.93, 5.832], [5.935, 5.888, 11.108], [6.579, 3.515, 7.612], [1.393, 1.365, 12.3], [2.437, 2.122, 11.351], [3.244, 9.534, 12.349], [8.861, 3.25, 13.104], [9.386, 9.845, 9.277], [4.159, 5.885, 7.456], [8.142, 3.76, 7.334], [2.794, 3.078, 8.704], [0.84, 1.531, 13.842], [8.659, 4.604, 10.371], [3.928, 4.203, 12.92], [8.94, 2.442, 6.733], [2.239, 0.499, 6.019], [9.228, 8.556, 6.676], [8.087, 7.658, 5.906], [5.133, 6.892, 8.299], [8.111, 5.044, 6.309], [3.501, 2.99, 5.87], [4.367, 2.756, 8.903], [4.866, 2.257, 6.36], [3.053, 7.768, 14.28], [2.849, 6.98, 5.513], [6.886, 6.866, 12.119], [3.508, 9.333, 8.194], [3.264, 0.193, 7.3], [6.653, 6.576, 7.85], [2.259, 8.384, 7.731], [7.117, 5.081, 10.426], [8.955, 3.451, 11.473], [2.794, 3.596, 11.907], [3.927, 10.174, 11.03], [0.204, 7.961, 6.218], [2.312, 4.542, 9.283], [10.332, 9.128, 10.343], [3.346, 5.401, 13.841], [1.636, 2.741, 14.583], [7.953, 10.158, 9.963], [8.663, 4.085, 8.845], [6.609, 0.56, 10.041], [3.154, 9.615, 9.727], [9.725, 5.834, 10.578], [5.96, 7.69, 13.224], [2.036, 2.07, 9.761], [5.105, 10.13, 15.402], [9.102, 10.183, 6.424], [2.8, 1.732, 5.088], [9.939, 0.973, 8.653], [10.197, 8.164, 23.486], [3.315, 0.136, 18.116], [6.907, 2.408, 18.667], [6.696, 2.916, 23.488], [8.373, 2.49, 16.435], [1.45, 4.21, 23.86], [3.197, 1.441, 22.098], [5.052, 8.152, 19.67], [10.195, 9.416, 21.902], [3.197, 2.915, 23.486], [1.128, 1.335, 18.655], [8.445, 1.138, 17.853], [3.631, 7.244, 16.536], [8.123, 6.596, 17.799], [8.447, 1.77, 23.912], [3.197, 6.692, 22.1], [6.698, 6.691, 22.1], [8.445, 9.459, 23.86], [8.447, 5.579, 22.387], [8.236, 0.251, 20.029], [10.198, 6.694, 22.096], [1.446, 1.768, 23.91], [9.987, 9.358, 15.76], [6.399, 5.307, 18.227], [4.633, 2.855, 19.623], [10.308, 4.259, 19.767], [3.197, 8.165, 23.487], [4.946, 1.769, 23.912], [1.648, 0.087, 20.182], [1.43, 5.413, 20.291], [10.196, 1.442, 22.099], [1.987, 2.487, 17.267], [4.7, 2.399, 16.702], [4.947, 7.019, 23.912], [4.738, 6.666, 18.369], [6.696, 9.414, 21.904], [10.196, 4.166, 21.906], [9.865, 2.535, 18.706], [5.088, 1.334, 18.379], [6.728, 9.154, 16.028], [6.698, 8.164, 23.487], [5.538, 6.94, 14.6], [8.091, 7.746, 19.455], [4.943, 4.21, 23.861], [8.443, 4.211, 23.862], [6.256, 7.64, 17.312], [6.697, 1.442, 22.1], [1.494, 2.897, 19.936], [8.449, 7.018, 23.912], [4.947, 0.329, 22.387], [9.886, 8.609, 13.936], [10.296, 5.665, 18.153], [3.196, 4.165, 21.902], [3.078, 4.129, 19.867], [6.493, 4.041, 19.785], [1.446, 0.329, 22.385], [4.882, 5.377, 20.259], [4.946, 5.579, 22.388], [4.946, 9.459, 23.86], [8.445, 0.33, 22.387], [6.696, 4.164, 21.904], [4.456, 3.034, 13.93], [3.308, 9.393, 19.801], [1.445, 9.46, 23.858], [0.975, 0.198, 14.778], [8.387, 4.864, 20.117], [3.197, 9.414, 21.903], [10.197, 2.915, 23.488], [1.613, 6.552, 17.554], [1.446, 5.58, 22.388], [1.446, 7.019, 23.912], [4.981, 0.163, 20.201], [6.776, 9.004, 13.654], [1.72, 5.14, 16.107], [6.929, 9.26, 19.793], [8.616, 8.022, 16.477], [1.346, 6.398, 9.751], [6.592, 3.87, 15.864], [2.936, 9.62, 15.931], [1.933, 7.241, 11.777], [2.682, 7.75, 18.85], [10.314, 0.212, 17.541], [0.99, 8.21, 16.561], [9.33, 7.851, 12.091], [8.281, 5.246, 16.332], [9.779, 1.963, 13.626], [10.153, 3.956, 15.976], [6.585, 10.356, 17.887], [4.524, 5.053, 15.933], [3.07, 3.506, 15.906], [3.189, 5.223, 18.221], [5.947, 1.158, 13.294], [8.229, 10.471, 15.901]]}, "structure_after_r2SCAN": {"cell_angstrom": [10.5, 10.5, 29.0], "elements": "O O Si O O O O O O O Si O O O Si Si O O Si Si O O Si Si O O Si O Si Si O Si Si Si Si Si O Si Si O Si O Si O O O O O Si O O O O O O Si O O O O O O O Si O O Si O O O O O Hf O O Hf O O O O O Hf Hf Hf O Hf O O O O Hf O O O Hf O O Hf Hf O O O O O O O Hf O O O Hf Hf Hf O O O O O O O O Hf O O O Hf Hf Hf O Hf O Hf O O Hf O O O O Hf Hf Hf O O O O Zr O La La La O O O O La O O La O O Zr O La O", "tags": "010111010010110100001001011111000111000000000101000011110111110111111000211212212211112222212211112211211212211121122121221121121222211211221221111111111111111111111", "positions_angstrom": [[8.918, 8.432, 8.266], [3.78, 1.454, 11.449], [9.775, 1.052, 7.033], [5.428, 10.141, 10.708], [9.365, 5.314, 13.448], [6.763, 1.773, 11.141], [4.837, 8.443, 7.864], [5.062, 5.107, 11.96], [6.283, 1.078, 8.48], [0.777, 1.049, 6.445], [2.879, 8.187, 12.54], [5.702, 6.305, 5.436], [4.448, 7.906, 12.154], [5.025, 6.691, 9.886], [7.134, 6.383, 6.308], [3.734, 6.869, 14.979], [3.78, 4.45, 5.181], [2.109, 9.531, 5.32], [1.842, 8.138, 6.162], [5.511, 2.351, 7.835], [7.314, 3.564, 13.543], [2.535, 3.349, 7.135], [4.111, 5.93, 5.832], [5.971, 6.098, 11.112], [6.579, 3.515, 7.612], [1.251, 1.749, 12.325], [2.391, 2.348, 11.369], [2.939, 9.796, 12.236], [8.809, 3.86, 12.995], [9.364, 9.823, 9.318], [4.159, 5.885, 7.456], [8.142, 3.76, 7.334], [2.794, 3.078, 8.704], [0.726, 2.076, 13.839], [8.702, 4.78, 10.272], [3.881, 4.5, 12.894], [8.94, 2.442, 6.733], [2.239, 0.499, 6.019], [9.228, 8.556, 6.676], [8.087, 7.658, 5.906], [5.133, 6.892, 8.299], [8.111, 5.044, 6.309], [3.501, 2.99, 5.87], [4.367, 2.756, 8.903], [4.866, 2.257, 6.36], [2.774, 8.082, 14.148], [2.849, 6.98, 5.513], [6.762, 7.18, 12.114], [3.508, 9.333, 8.194], [3.264, 0.193, 7.3], [6.653, 6.576, 7.85], [2.259, 8.384, 7.731], [7.206, 5.355, 10.452], [9.001, 3.667, 11.396], [2.795, 3.833, 11.863], [3.853, 10.379, 11.025], [0.204, 7.961, 6.218], [2.346, 4.576, 9.231], [10.304, 9.093, 10.364], [3.216, 5.711, 13.75], [1.618, 3.242, 14.505], [7.908, 10.166, 9.936], [8.663, 4.085, 8.845], [6.62, 0.627, 10.06], [3.175, 9.711, 9.702], [9.811, 5.957, 10.351], [5.779, 8.057, 13.117], [2.0, 2.144, 9.783], [4.862, 10.702, 15.204], [9.102, 10.183, 6.424], [2.8, 1.732, 5.088], [9.939, 0.973, 8.653], [9.843, 8.799, 23.278], [3.026, 0.663, 17.895], [6.561, 3.013, 18.456], [6.342, 3.552, 23.281], [8.122, 3.076, 16.295], [1.096, 4.845, 23.652], [2.843, 2.076, 21.891], [4.742, 8.758, 19.474], [9.841, 10.051, 21.695], [2.843, 3.55, 23.279], [0.727, 1.935, 18.527], [8.101, 1.72, 17.718], [3.359, 7.788, 16.391], [7.808, 7.131, 17.65], [8.093, 2.406, 23.705], [2.843, 7.327, 21.893], [6.344, 7.326, 21.892], [8.091, 10.095, 23.653], [8.093, 6.214, 22.18], [7.881, 0.85, 19.832], [9.844, 7.329, 21.889], [1.092, 2.404, 23.703], [9.702, 9.928, 15.652], [6.097, 5.861, 18.033], [4.298, 3.43, 19.476], [9.954, 4.846, 19.6], [2.843, 8.8, 23.28], [4.592, 2.404, 23.704], [1.321, 0.679, 19.979], [1.084, 6.023, 20.052], [9.842, 2.078, 21.892], [1.565, 3.181, 17.221], [4.33, 2.982, 16.644], [4.593, 7.654, 23.705], [4.415, 7.235, 18.2], [6.342, 10.05, 21.696], [9.842, 4.801, 21.698], [9.477, 3.1, 18.616], [4.772, 1.882, 18.25], [6.459, 9.675, 15.851], [6.344, 8.799, 23.28], [5.293, 7.336, 14.49], [7.786, 8.308, 19.29], [4.588, 4.845, 23.653], [8.089, 4.846, 23.655], [5.956, 8.196, 17.166], [6.343, 2.077, 21.893], [1.116, 3.473, 19.843], [8.095, 7.654, 23.705], [4.593, 0.964, 22.18], [9.725, 9.05, 13.892], [9.941, 6.208, 17.939], [2.842, 4.8, 21.695], [2.716, 4.674, 19.679], [6.135, 4.627, 19.601], [1.091, 0.965, 22.177], [4.527, 5.975, 20.043], [4.592, 6.215, 22.18], [4.592, 10.094, 23.653], [8.091, 0.965, 22.18], [6.342, 4.799, 21.697], [4.496, 3.408, 13.911], [2.977, 9.969, 19.602], [1.091, 10.095, 23.651], [0.741, 0.751, 14.775], [8.034, 5.474, 19.896], [2.843, 10.049, 21.696], [9.843, 3.55, 23.281], [1.28, 7.129, 17.445], [1.092, 6.215, 22.18], [1.091, 7.654, 23.705], [4.631, 0.751, 20.02], [6.514, 9.397, 13.593], [1.398, 5.8, 15.911], [6.606, 9.808, 19.6], [8.324, 8.635, 16.407], [1.404, 6.477, 9.645], [6.282, 4.388, 15.761], [2.708, 10.102, 15.729], [1.76, 7.39, 11.728], [2.406, 8.279, 18.71], [9.936, 0.8, 17.407], [0.712, 8.806, 16.479], [9.577, 7.67, 12.321], [7.982, 5.862, 16.067], [9.721, 2.692, 13.743], [9.863, 4.584, 15.823], [6.292, 10.93, 17.701], [4.256, 5.598, 15.923], [2.779, 4.126, 15.928], [2.844, 5.734, 18.016], [6.076, 1.592, 13.29], [7.899, 11.036, 15.583]]}, "run_times": ["melt and quench of 2 cells with the learned potential PET-MAD, 64 runs (165 atoms): 2,070 to 5,464 s each on 4 vCPUs (AMD EPYC, Intel Xeon).", "r²SCAN relaxation, 128 runs (165 atoms): 116 to 907 s each on 16 vCPUs (AMD EPYC, Intel Xeon).", "HSE06 single point, 4 runs (165 atoms): 551 to 879 s each on 16 vCPUs (AMD EPYC, Intel Xeon)."]}